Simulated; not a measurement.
{"material": "YSn₃ on InGaP₂(110)", "family": "metallic compounds on III–V and II–VI semiconductors", "design": {"semiconductor": "InGaP2", "face": "(110)", "contact": "YSn3"}, "name": "YSn₃ on InGaP₂(110)", "semiconductor": "InGaP2", "semiconductor_face": "(110)", "contact": "YSn3", "contact_structure": "relaxed from COD 4343790", "contact_space_group": "Pm-3m", "spin": "none, so any magnetic order is left out", "terminating_element": null, "segregated_element": null, "method": "Periodic cells of alternating semiconductor and contact, each with two interfaces and its own orientation of the contact, which takes the strain. The learned potential PET-MAD chose each cell's endings and arrangement. Our DFT code then relaxed all but the semiconductor's middle in r²SCAN (PAW, 480 eV). A barrier joins r²SCAN's Fermi level to the bulk's HSE06 band edges through the electrostatic potential in that middle, with spin–orbit coupling in the valence edge. It and the interface energy are means of the cell's two interfaces. The interface energy is against the bulk semiconductor and the strained contact, whose strain energy is the learned potential's, at the chemical potentials given, which are in the middle of any range that is left free, and against the pure element for any added atoms. That with no reservoir has each cell at the potentials that favour it least, of those that the two crystals allow with the difference between the two mixed elements held as given. A relaxation has settled once its forces are under 0.12 eV/Å and the next step promises under 0.03 eV, or once they are under 0.35 eV/Å and two steps have gained under 0.03 eV.", "check_against_measurements": {"summary": "This method failed its comparison with measurements on such contacts. Against 47 published barriers of cleanly laid contacts on III–V crystals, nearly all pure metals and two on an antimony-covered face, it was 0.30 eV off (root mean square), and 0.19 eV too low on average. The difference between two contacts on one crystal was 0.22 eV off, which is worse than the 0.17 eV of predicting none, though the difference between two semiconductors under one metal did beat that. These compounds, the ordered alloys and interface energies are unchecked. So these values are this method's, and aren't known to be a real contact's.", "properties": {}}, "notes": ["with one cell, the barrier is that of the arrangement found, and another search could give a different one", "every interface is clean and at 0 K; the search lets the outer 3 to 4 Å of each crystal mix, which for a reactive metal can take up most or all of the contact, as that may be only 11 Å thick", "the search is short and can miss the lowest arrangement, and the barriers have no image lowering or band bending", "the k-mesh is shifted to leave out the zone's centre, so states at a band's very edge aren't sampled; a negative barrier means that the Fermi level lies in the band, and its size is rough", "VASP supplied the band edges' small steps from the k-mesh to the true extrema, and the spin–orbit shift", "the two mixed elements' chemical potentials differ as the energies of formation of InP and GaP do, or as nearly as the contact allows", "InGaP₂ is an ordered crystal, which stands for the alloy with equal parts"], "electron_barrier_eV": 0.82, "hole_barrier_eV": 0.91, "hse06_band_gap_eV": 1.73, "interface_energy_J_per_m2": 0.1, "interface_energy_with_no_reservoir_J_per_m2": 0.69, "values_are": "means over the cells", "cells_without_a_result": 0, "barrier_standard_error_eV": 0.14, "barrier_standard_error_is": "from the 0.14 eV by which such a contact's cells usually scatter", "chemical_potentials_against_the_elements_eV": {"In": -0.35, "Ga": -0.64, "P": -0.35, "Y": -1.0, "Sn": -0.33}, "cells": [{"contact_face": "(110)", "contact_strains_percent": [-0.7, -1.6], "area_angstrom2": 91.5, "formula": "Ga24In24P51Sn34Y17", "electron_barrier_eV": 0.82, "hole_barrier_eV": 0.91, "interface_energy_J_per_m2": 0.1, "rough_electron_barriers_at_the_semiconductors_upper_and_lower_faces_from_the_field_in_its_middle_eV": [0.93, 0.71], "k_mesh": [4, 2, 1], "largest_force_eV_per_angstrom": 0.051, "relaxation_settled": true, "thickest_mixed_layer_angstrom": 0.1, "contact_atoms": 51, "contact_atoms_over_3.6_angstrom_from_the_semiconductors": 34, "structure_from_the_learned_potential": {"lattice_angstrom": [[8.004, 0.0, 0.0], [0.0, 11.427, 0.0], [1.356, 4.503, 39.871]], "species": ["Sn", "Sn", "Sn", "Sn", "Sn", "Sn", "Y", "Y", "Y", "Y", "In", "In", "P", "P", "P", "P", "P", "P", "P", "Ga", "Ga", "Ga", "Ga", "In", "In", "In", "In", "P", "P", "P", "P", "Ga", "P", "Ga", "P", "Ga", "P", "Ga", "P", "P", "In", "P", "In", "P", "In", "P", "In", "Ga", "P", "Ga", "P", "Ga", "P", "Ga", "P", "P", "In", "P", "In", "P", "In", "P", "In", "Ga", "P", "Ga", "P", "Ga", "P", "Ga", "P", "P", "In", "P", "In", "P", "In", "P", "In", "Ga", "P", "Ga", "P", "Ga", "P", "Ga", "P", "P", "P", "P", "P", "In", "In", "In", "In", "Ga", "P", "Ga", "Ga", "P", "Ga", "P", "P", "P", "P", "In", "P", "P", "In", "Y", "Y", "Y", "Sn", "Y", "Sn", "Sn", "Sn", "Sn", "Sn", "Sn", "Sn", "Sn", "Sn", "Y", "Y", "Y", "Sn", "Sn", "Sn", "Sn", "Sn", "Sn", "Sn", "Sn", "Sn", "Y", "Y", "Y", "Sn", "Sn", "Sn", "Sn", "Sn", "Sn", "Sn", "Sn", "Sn", "Y", "Y", "Y"], "cartesian_positions_angstrom": [[2.544, 6.043, -14.583], [5.521, 2.35, -14.675], [5.915, 8.204, -14.533], [2.962, 0.529, -14.567], [0.336, 10.15, -14.581], [0.009, 4.343, -14.625], [5.732, 11.033, -12.861], [2.091, 2.807, -12.595], [0.29, 7.353, -12.522], [4.223, 7.162, -12.269], [2.756, 9.911, -12.321], [6.047, 3.018, -11.894], [0.091, 4.489, -11.855], [0.17, 10.043, -11.805], [4.026, 4.489, -11.839], [1.993, 1.426, -10.143], [2.074, 7.071, -10.153], [6.064, 7.072, -10.14], [5.975, 1.145, -10.138], [3.846, 11.339, -10.061], [0.107, 11.44, -9.902], [0.044, 5.709, -9.821], [4.029, 5.613, -9.772], [6.009, 2.764, -8.065], [1.997, 2.804, -8.044], [5.999, 8.563, -8.064], [2.016, 8.557, -8.054], [4.002, 10.127, -8.017], [0.008, 10.104, -7.965], [8.003, 4.351, -7.941], [4.017, 4.318, -7.892], [8.004, 0.0, -6.003], [6.003, 7.021, -6.003], [8.004, 5.714, -6.003], [6.003, 1.308, -6.003], [4.002, 0.0, -6.003], [2.001, 7.021, -6.003], [4.002, 5.714, -6.003], [2.001, 1.308, -6.003], [8.004, 10.119, -4.002], [6.003, 8.57, -4.002], [8.004, 4.406, -4.002], [6.003, 2.857, -4.002], [4.002, 10.119, -4.002], [2.001, 8.57, -4.002], [4.002, 4.406, -4.002], [2.001, 2.857, -4.002], [8.004, 0.0, -2.001], [6.003, 7.021, -2.001], [8.004, 5.714, -2.001], [6.003, 1.308, -2.001], [4.002, 0.0, -2.001], [2.001, 7.021, -2.001], [4.002, 5.714, -2.001], [2.001, 1.308, -2.001], [8.004, 10.119, 0.0], [6.003, 8.57, 0.0], [8.004, 4.406, 0.0], [6.003, 2.857, 0.0], [4.002, 10.119, 0.0], [2.001, 8.57, 0.0], [4.002, 4.406, 0.0], [2.001, 2.857, 0.0], [8.004, 0.0, 2.001], [6.003, 7.021, 2.001], [8.004, 5.714, 2.001], [6.003, 1.308, 2.001], [4.002, 0.0, 2.001], [2.001, 7.021, 2.001], [4.002, 5.714, 2.001], [2.001, 1.308, 2.001], [8.004, 10.119, 4.002], [6.003, 8.57, 4.002], [8.004, 4.406, 4.002], [6.003, 2.857, 4.002], [4.002, 10.119, 4.002], [2.001, 8.57, 4.002], [4.002, 4.406, 4.002], [2.001, 2.857, 4.002], [8.004, 0.0, 6.003], [6.003, 7.021, 6.003], [8.004, 5.714, 6.003], [6.003, 1.308, 6.003], [4.002, 0.0, 6.003], [2.001, 7.021, 6.003], [4.002, 5.714, 6.003], [2.001, 1.308, 6.003], [7.998, 4.343, 7.958], [4.035, 10.086, 7.93], [3.972, 4.386, 8.035], [7.994, 10.168, 8.0], [1.991, 8.629, 7.949], [6.051, 8.555, 8.018], [1.979, 2.795, 8.076], [5.967, 2.834, 8.049], [0.121, 5.659, 9.901], [2.057, 7.038, 9.877], [4.111, 5.762, 9.979], [3.9, 11.36, 9.888], [6.148, 7.012, 10.004], [7.85, 11.426, 10.023], [1.945, 1.258, 10.147], [5.862, 1.39, 10.183], [0.464, 4.369, 11.865], [3.714, 10.044, 11.924], [1.698, 8.399, 11.992], [7.681, 10.007, 12.021], [4.258, 5.104, 12.31], [2.648, 2.892, 12.197], [5.56, 7.988, 12.447], [5.679, 11.745, 12.648], [6.573, 4.16, 13.799], [1.789, 5.929, 13.502], [1.687, 11.486, 13.564], [6.934, 1.289, 15.259], [1.625, 2.977, 15.202], [6.926, 7.058, 15.122], [1.646, 8.843, 15.282], [4.19, 5.106, 15.48], [4.314, 10.731, 15.354], [4.246, 7.879, 16.771], [6.909, 4.067, 16.993], [1.586, 11.688, 16.827], [1.457, 5.95, 16.837], [4.232, 2.229, 17.158], [6.922, 9.747, 17.03], [4.242, 5.088, 18.662], [6.926, 1.235, 18.589], [1.604, 8.805, 18.535], [1.564, 3.168, 18.61], [4.274, 10.761, 18.545], [6.914, 6.923, 18.651], [1.596, 6.011, 20.211], [4.271, 2.188, 20.434], [6.954, 9.805, 20.305], [6.972, 4.068, 20.338], [1.611, 11.697, 20.101], [4.217, 7.973, 20.233], [1.7, 3.044, 21.997], [4.231, 10.822, 21.938], [6.925, 6.99, 21.883], [6.923, 1.228, 21.889], [1.564, 8.904, 21.963], [4.329, 4.987, 22.014], [6.982, 4.076, 23.693], [1.619, 11.74, 23.631], [4.258, 7.914, 23.752], [4.431, 2.09, 23.951], [6.838, 9.904, 23.591], [1.66, 5.974, 23.456]]}, "structure_relaxed_in_r2scan": {"lattice_angstrom": [[8.004, 0.0, 0.0], [0.0, 11.427, 0.0], [1.336, 4.508, 39.853]], "species": ["Sn", "Sn", "Sn", "Sn", "Sn", "Sn", "Y", "Y", "Y", "Y", "In", "In", "P", "P", "P", "P", "P", "P", "P", "Ga", "Ga", "Ga", "Ga", "In", "In", "In", "In", "P", "P", "P", "P", "Ga", "P", "Ga", "P", "Ga", "P", "Ga", "P", "P", "In", "P", "In", "P", "In", "P", "In", "Ga", "P", "Ga", "P", "Ga", "P", "Ga", "P", "P", "In", "P", "In", "P", "In", "P", "In", "Ga", "P", "Ga", "P", "Ga", "P", "Ga", "P", "P", "In", "P", "In", "P", "In", "P", "In", "Ga", "P", "Ga", "P", "Ga", "P", "Ga", "P", "P", "P", "P", "P", "In", "In", "In", "In", "Ga", "P", "Ga", "Ga", "P", "Ga", "P", "P", "P", "P", "In", "P", "P", "In", "Y", "Y", "Y", "Sn", "Y", "Sn", "Sn", "Sn", "Sn", "Sn", "Sn", "Sn", "Sn", "Sn", "Y", "Y", "Y", "Sn", "Sn", "Sn", "Sn", "Sn", "Sn", "Sn", "Sn", "Sn", "Y", "Y", "Y", "Sn", "Sn", "Sn", "Sn", "Sn", "Sn", "Sn", "Sn", "Sn", "Y", "Y", "Y"], "cartesian_positions_angstrom": [[2.609, 6.011, -14.582], [5.586, 2.365, -14.69], [5.893, 8.217, -14.546], [2.971, 0.549, -14.591], [0.365, 10.199, -14.604], [0.004, 4.314, -14.64], [5.738, 11.051, -12.882], [2.038, 2.77, -12.581], [0.308, 7.352, -12.599], [4.24, 7.208, -12.22], [2.746, 9.935, -12.336], [6.004, 3.041, -11.895], [0.077, 4.49, -11.856], [0.167, 10.024, -11.804], [3.964, 4.497, -11.858], [1.989, 1.396, -10.141], [2.074, 7.087, -10.146], [6.055, 7.036, -10.112], [5.968, 1.177, -10.118], [3.864, 11.317, -10.075], [0.084, 11.433, -9.918], [0.056, 5.716, -9.832], [4.003, 5.601, -9.775], [6.013, 2.775, -8.065], [1.993, 2.795, -8.055], [5.996, 8.558, -8.069], [2.015, 8.562, -8.058], [4.002, 10.125, -8.008], [0.004, 10.103, -7.962], [8.009, 4.354, -7.939], [4.008, 4.307, -7.886], [8.004, 0.0, -6.003], [6.003, 7.021, -6.003], [8.004, 5.714, -6.003], [6.003, 1.308, -6.003], [4.002, 0.0, -6.003], [2.001, 7.021, -6.003], [4.002, 5.714, -6.003], [2.001, 1.308, -6.003], [8.004, 10.119, -4.002], [6.003, 8.57, -4.002], [8.004, 4.406, -4.002], [6.003, 2.857, -4.002], [4.002, 10.119, -4.002], [2.001, 8.57, -4.002], [4.002, 4.406, -4.002], [2.001, 2.857, -4.002], [8.004, 0.0, -2.001], [6.003, 7.021, -2.001], [8.004, 5.714, -2.001], [6.003, 1.308, -2.001], [4.002, 0.0, -2.001], [2.001, 7.021, -2.001], [4.002, 5.714, -2.001], [2.001, 1.308, -2.001], [8.004, 10.119, 0.0], [6.003, 8.57, 0.0], [8.004, 4.406, 0.0], [6.003, 2.857, 0.0], [4.002, 10.119, 0.0], [2.001, 8.57, 0.0], [4.002, 4.406, 0.0], [2.001, 2.857, 0.0], [8.004, 0.0, 2.001], [6.003, 7.021, 2.001], [8.004, 5.714, 2.001], [6.003, 1.308, 2.001], [4.002, 0.0, 2.001], [2.001, 7.021, 2.001], [4.002, 5.714, 2.001], [2.001, 1.308, 2.001], [8.004, 10.119, 4.002], [6.003, 8.57, 4.002], [8.004, 4.406, 4.002], [6.003, 2.857, 4.002], [4.002, 10.119, 4.002], [2.001, 8.57, 4.002], [4.002, 4.406, 4.002], [2.001, 2.857, 4.002], [8.004, 0.0, 6.003], [6.003, 7.021, 6.003], [8.004, 5.714, 6.003], [6.003, 1.308, 6.003], [4.002, 0.0, 6.003], [2.001, 7.021, 6.003], [4.002, 5.714, 6.003], [2.001, 1.308, 6.003], [8.003, 4.34, 7.95], [4.036, 10.081, 7.932], [3.975, 4.39, 8.032], [7.989, 10.155, 7.993], [1.992, 8.628, 7.956], [6.049, 8.548, 8.027], [1.989, 2.797, 8.073], [5.967, 2.836, 8.055], [0.132, 5.647, 9.906], [2.052, 7.043, 9.887], [4.104, 5.765, 9.998], [3.906, 11.362, 9.889], [6.152, 7.001, 10.008], [7.857, 11.414, 10.021], [1.943, 1.262, 10.119], [5.876, 1.39, 10.175], [0.476, 4.375, 11.879], [3.728, 10.027, 11.91], [1.699, 8.41, 12.01], [7.697, 10.045, 12.017], [4.273, 5.068, 12.314], [2.651, 2.843, 12.219], [5.573, 7.982, 12.442], [5.637, 11.753, 12.65], [6.598, 4.164, 13.835], [1.852, 5.923, 13.494], [1.669, 11.486, 13.617], [6.888, 1.276, 15.299], [1.598, 3.007, 15.245], [6.924, 7.05, 15.179], [1.653, 8.856, 15.297], [4.212, 5.112, 15.528], [4.317, 10.759, 15.394], [4.247, 7.917, 16.788], [6.941, 4.064, 17.032], [1.598, 11.707, 16.867], [1.492, 5.981, 16.886], [4.236, 2.266, 17.152], [6.953, 9.774, 16.975], [4.248, 5.092, 18.707], [6.908, 1.244, 18.618], [1.591, 8.813, 18.55], [1.57, 3.156, 18.62], [4.279, 10.797, 18.536], [6.92, 6.932, 18.619], [1.603, 6.002, 20.227], [4.27, 2.195, 20.431], [6.947, 9.809, 20.266], [7.013, 4.037, 20.378], [1.57, 11.705, 20.138], [4.24, 8.012, 20.167], [1.705, 3.045, 22.024], [4.19, 10.81, 21.956], [6.892, 6.988, 21.849], [6.891, 1.234, 21.926], [1.549, 8.884, 21.907], [4.321, 4.993, 22.012], [7.002, 4.084, 23.663], [1.598, 11.742, 23.635], [4.254, 7.927, 23.691], [4.432, 2.09, 23.945], [6.822, 9.899, 23.554], [1.65, 6.0, 23.458]]}}], "notes_on_the_results": {"notes": ["the search could add or remove atoms at the chemical potentials given, as if from a reservoir, and the interface energy includes what that gained; had the two crystals been their only source, with pure elements left over or the alloy's proportions shifted, the same cells would give 0.69 J/m², or less if those elements reacted in turn"]}, "run_times": ["structure search with the learned potential PET-MAD, 2 runs (109 to 150 atoms): 590 to 782 s each on 16 vCPUs (AMD EPYC).", "r²SCAN relaxation in our DFT code (150 atoms): 163 s on 16 vCPUs (Intel Xeon).", "r²SCAN single point in our DFT code (150 atoms): 660 s on 16 vCPUs (Intel Xeon)."]}